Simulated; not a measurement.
{"formula": "BaAu2F12", "space_group": "P-4m2", "property": "Mössbauer parameters", "of": {"nucleus": "197Au"}, "method": {"name": "r²SCAN+rVV10", "program": "dft", "known_error": "Those of linear gold(I) were 11 to 38% too small, and those of square-planar gold(III) up to 1.9 mm/s off, most of all where the measured one is near zero."}, "notes": ["Spin–orbit coupling is left out, which can move the gradients at and beside Au. In our tests it moved some heavy elements' by next to nothing, and Bi's in Bi₂Se₃ by over half.", "The remaining notes are on the crystal's structure and ground state.", "In our tests on compounds of Rh, Ir, Pd, Pt or Au with oxygen or a halogen, the gap in r²SCAN+rVV10 was typically 30 to 50% narrower than HSE06's, which may itself be too wide."], "structure": {"cell": {"a": 6.223, "c": 6.505}, "sites": [["Ba", "1a", 0, 0, 0], ["Au", "2g", 0, 0.5, 0.2818], ["F", "2g", 0, 0.5, 0.5722], ["F", "2g", 0, 0.5, 0.9858], ["F", "8l", 0.2075, 0.2735, 0.2735]], "relaxed_in": "r²SCAN+rVV10", "starting_structure": "a guess, made by putting other elements into another crystal's structure, and relaxing or resizing it with learned potentials"}, "values": {"sites": {"Au": {"isomer_shift_mm_per_s": null, "quadrupole_splitting_mm_per_s": -0.56, "Vzz_1e21_V_per_m2": -5.2, "asymmetry": 0.29, "Vzz_axis": "along c (towards a neighbouring F)"}}}, "ground_state": {"method": "r²SCAN+rVV10", "program": "dft", "energy_above_hull_meV_per_atom": 20, "magnetic_order": "none"}, "notes_on_the_results": {"notes": ["The parameters are for atoms at rest. Velocities are for the γ ray of 77.3 keV. The splitting has the sign of eQVzz, for the ground level's tabulated quadrupole moment Q of +547 mb (Stone, IAEA, INDC(NDS)-0833, 2021).", "At Au the isomer shift comes out as +0.75 mm/s.", "By Löwdin's projections in the DFT code, Au's d orbitals hold 8.25 electrons, and dxy + dx²−y² − (dxz + dyz)/2 − dz² is −0.01, with z along the axis of Vzz. These counts move charge from anions to cations, so they compare only between sites with like neighbours, and to about 0.03 electron. A positive imbalance makes Vzz more positive, but uneven p orbitals, which aren't counted, often outweigh it.", "The isomer shift is against a source in Pt, from the density at the nucleus by a straight line that is fitted to the measured shifts of 12 sites. It misses those by nearly a fifth of their range, so the shift isn't given as a value.", "The remaining notes are on the crystal's structure and ground state.", "The crystal lies 20 meV per atom above another structure of this formula, one built by analogy with a form of BaSb₂F₁₂, in space group P1."]}, "run_times": {"this_property": ["r²SCAN+rVV10 single point with electric field gradients (15 atoms, 150 k-points): 15 s on 4 vCPUs (Intel Xeon).", "r²SCAN+rVV10 single point (15 atoms, 150 k-points): 43 s on 4 vCPUs (AMD EPYC).", "Together these used 3.9 vCPU-minutes."]}}